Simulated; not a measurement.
{"formula": "CaMg2AsN", "space_group": "P4/mmm", "property": "band gap under pressure", "method": {"name": "r²SCAN, from cells of slightly less and more volume with the shape and atoms relaxed, at 0 K", "program": "dft", "known_error": "In our tests of r²SCAN on nine mostly stiff crystals without moments, the gap's dE/d ln V was on average 1.0 eV from the measured one and its dE/dP 7 meV per GPa, though a soft crystal's error per GPa can be many times that."}, "caution": "The crystal's structure or ground state is in some doubt; see the notes after the results.", "values": {"gap_slope_with_pressure_meV_per_GPa": 43.6, "gap_slope_with_log_volume_eV": -3.58, "least_direct_gap_slope_with_log_volume_eV": -3.58, "hydrostatic_bulk_modulus_GPa": 82.2}, "structure": {"cell": {"a": 4.237, "c": 4.75}, "sites": [["Ca", "1a", 0, 0, 0], ["Mg", "2e", 0, 0.5, 0.5], ["As", "1c", 0.5, 0.5, 0], ["N", "1b", 0, 0, 0.5]], "relaxed_in": "r²SCAN", "starting_structure": "a calculated one from the Alexandria database"}, "ground_state": {"method": "r²SCAN", "program": "dft", "energy_above_hull_meV_per_atom": 92, "band_gap_eV": 0.46, "magnetic_order": "none"}, "notes_on_the_results": {"notes": ["With 2% less and more volume (steps of 0.02 in ln V), and the shape and atoms relaxed, the pressure changes by +1.71 and −1.58 GPa, which is a bulk modulus of 82.2 GPa. Each 1% of volume changes a by 0.30% and c by 0.39%.", "The r²SCAN gap changes by +72 meV when squeezed and by −72 meV when stretched, so dE/d ln V is −3.58 eV and dE/dP is 43.6 meV per GPa.", "The gap stays direct, so the least direct gap has nearly the same slope.", "The remaining notes are on the crystal's structure and ground state.", "In r²SCAN, a gap as narrow as this crystal's is often half the real one, or less."]}, "run_times": {"this_property": ["r²SCAN relaxation in a fixed cell, 5 runs (5 atoms, 490 k-points, 1 step): 9 to 10 s each on 4 vCPUs (AMD EPYC), summing to 46 s.", "r²SCAN single point with band energies, 3 runs (5 atoms): from 7 s to 8 s (both of those: 256 k-points, bands at 46 k-points) on 4 vCPUs (AMD EPYC), summing to 22 s.", "Together these used 4.5 vCPU-minutes."]}}